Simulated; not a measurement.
{"formula": "C13H15Cl2NO2", "space_group": "P-1", "property": "Bader charges", "method": {"name": "r²SCAN+rVV10, with Bader's analysis of the density", "program": "our DFT code", "known_error": "In our tests on over 100 crystals, our DFT code's and VASP's mean charges of an element differed by 0.01 e in the median, and by about 0.3 e at most, in perchlorates, where our DFT code's match a calculation with all the electrons."}, "notes": ["Sites are numbered by element in the order of the structure's list, and are given only where an element's atoms differ by 0.05 e or more.", "A Bader charge is not an oxidation state: in a salt it's usually smaller, and in an alloy it also counts how the atoms share the space.", "Our own script averages the atoms' charges, and gives any maximum of the density on a bond between two like atoms of a non-metal or metalloid to those atoms.", "The remaining notes are on the crystal's structure and ground state.", "In a crystal of molecules, the gap in r²SCAN+rVV10 was typically 35 to 45% narrower than by G₀W₀ in our tests."], "caution": "The crystal's structure or ground state is in some doubt; see the notes after the results.", "structure": {"cell": {"a": 7.443, "b": 9.094, "c": 10.233, "alpha": 101.29, "beta": 97.43, "gamma": 100.67}, "sites": [["C", "2i", 0.1373, 0.1206, 0.3487], ["C", "2i", 0.1183, 0.3565, 0.2926], ["C", "2i", 0.1798, 0.0638, 0.2253], ["C", "2i", 0.1587, 0.3046, 0.1665], ["C", "2i", 0.1928, 0.1563, 0.1296], ["C", "2i", 0.234, 0.1039, -0.0034], ["C", "2i", 0.2645, 0.9623, 0.952], ["C", "2i", 0.3019, 0.8999, 0.8197], ["C", "2i", 0.3226, 0.7471, 0.7916], ["C", "2i", 0.3154, 0.9823, 0.7176], ["C", "2i", 0.3627, 0.6791, 0.6684], ["C", "2i", 0.3519, 0.9147, 0.5935], ["C", "2i", 0.3799, 0.7653, 0.5709], ["H", "2i", 0.1373, 0.671, 0.167], ["H", "2i", 0.0822, 0.3008, 0.4772], ["H", "2i", 0.1208, 0.0547, 0.4252], ["H", "2i", 0.088, 0.4688, 0.3246], ["H", "2i", 0.1988, 0.9468, 0.2032], ["H", "2i", 0.1605, 0.3793, 0.0958], ["H", "2i", 0.3312, 0.6541, 0.1333], ["H", "2i", 0.2589, 0.8822, 0.0183], ["H", "2i", 0.2369, 0.1854, 0.9318], ["H", "2i", 0.303, 0.6821, 0.869], ["H", "2i", 0.2948, 0.099, 0.7337], ["H", "2i", 0.381, 0.5619, 0.6484], ["H", "2i", 0.3609, 0.9773, 0.5142], ["H", "2i", 0.3185, 0.3819, 0.8058], ["H", "2i", 0.5415, 0.482, 0.0938], ["O", "2i", 0.2117, 0.6702, 0.0955], ["O", "2i", 0.5584, 0.5892, 0.1364], ["N", "2i", 0.1106, 0.265, 0.3808], ["Cl", "2i", 0.0558, 0.2962, 0.6784], ["Cl", "2i", 0.4438, 0.6887, 0.4195]], "relaxed_in": "r²SCAN+rVV10", "starting_structure": "a measured one from the Crystallography Open Database"}, "values": {"mean_charges_e": {"C": 0.07, "H": 0.26, "O": -1.23, "N": -1.37, "Cl": -0.51}, "charges_of_unlike_sites_e": {"C1": 0.46, "C2": 0.47, "C3": 0.03, "C4": 0.01, "C5": 0.01, "C6": -0.02, "C7": -0.05, "C8": 0.01, "C9": -0.04, "C10": -0.03, "C11": 0.0, "C12": 0.0, "C13": 0.03, "H1": 0.59, "H2": 0.51, "H3": 0.12, "H4": 0.16, "H5": 0.12, "H6": 0.12, "H7": 0.61, "H8": 0.12, "H9": 0.07, "H10": 0.08, "H11": 0.09, "H12": 0.09, "H13": 0.07, "H14": 0.61, "H15": 0.59, "Cl1": -0.77, "Cl2": -0.24}, "mean_basin_volumes_Å3": {"C": 10.5, "H": 4.8, "O": 20.5, "N": 13.4, "Cl": 31.8}}, "ground_state": {"method": "r²SCAN+rVV10", "program": "our DFT code", "energy_above_hull_meV_per_atom": 182, "magnetic_order": "none"}, "notes_on_the_results": {"notes": ["The remaining notes are on the crystal's structure and ground state.", "The crystal's relaxation moved far from the starting structure.", "Its volume ends 7% smaller than in the measured structure from which it began. The calculation leaves out thermal and zero-point expansion.", "Started from a learned potential's guess instead, DFT relaxes the crystal into another form, with space group P-1 and 10.12 Å³ per atom, which is 5 meV per atom lower."]}, "run_times": {"this_property": ["Our DFT code, r²SCAN+rVV10 single point with Bader charges (66 atoms, 60 k-points): 51 s on 16 vCPUs (Intel Xeon)."]}}